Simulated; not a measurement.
{"formula": "SrIn3", "space_group": "P6_3/mmc", "property": "optical response and colour of a metal", "method": {"name": "r²SCAN", "program": "dft", "known_error": "In our tests on 21 metals, its reflectance near 633 nm missed the measured one by 4 percentage points in the median, but by 19 to 28 in copper, TiN and AuAl₂, and in an earlier test by 38 in VN."}, "notes": ["The spectrum is that of independent particles, without local fields or spin–orbit coupling. The free electrons' damping isn't calculated, but taken as 0.1 eV. The transitions between bands are smeared by 0.1 eV, and their lifetimes, which would smooth peaks and dips, are left out.", "A reflectance is a flat surface's at normal incidence, and the colour is that of its mirror reflection in daylight. They and ε are means over polarisations. The film is free-standing and has that mean ε, and the sunlight is AM1.5G. The sphere is far smaller than the wavelength, and a value for a range is a mean over photon energy.", "The lowest plasmon is taken as the first energy at which ε₁ rises through zero with an ε₂ under 2, or under 5 if that zero is sharp. The strongest peak of energy loss can lie far higher. Over 8 eV ε₁ often grazes zero, so the plasmon can be many eV wide, and another zero could have counted. Its energy hasn't been tested against measurement.", "The remaining notes are on the crystal's structure and ground state.", "A real form can lie above another if it is made at high pressure or temperature. DFT can also misrank two forms, as r²SCAN puts rutile above anatase, and hcp Co above bcc."], "values": {"unscreened_plasma_energy_of_free_electrons_eV": 5.17, "least_unscreened_plasma_energy_over_polarisations_eV": 4.59, "polarisation_of_plasmon_and_onset": "along c", "lowest_plasmon_eV": 10.89, "interband_onset_eV": null, "reflectance_percent": {"450 nm": 63, "550 nm": 71, "633 nm": 73, "650 nm": 73}, "permittivity_at_633_nm": {"ε1": -17, "ε2": 18}, "interband_ε2": {"0.5 eV": 62, "0.75 eV": 49, "1 eV": 45, "1.25 eV": 39, "1.5 eV": 36, "2 eV": 17, "3 eV": 9.3, "5 eV": 4.4}, "plasmonic_quality_−ε1/ε2_at_633_nm": 0.92, "colour_CIELAB": {"L*": 87, "a*": 0, "b*": 6, "C*": 6}, "sunlight_absorbed_by_an_opaque_piece_percent": 29, "daylight_through_a_10_nm_film_percent": 25, "width_of_hyperbolic_range_eV": 0.0, "absorption_of_a_small_sphere_in_water_um2_per_um3": {"400 to 700 nm": 16, "700 to 1350 nm": 3.4}, "mean_interband_ε2_from_800_to_2500_nm": 44}, "structure": {"cell": {"a": 7.264, "c": 5.065}, "sites": [["Sr", "2c", "1/3", "2/3", 0.25], ["In", "6h", 0.8518, 0.7036, 0.25]], "relaxed_in": "r²SCAN", "starting_structure": "a calculated one from the Materials Project"}, "ground_state": {"method": "r²SCAN", "program": "dft", "energy_above_hull_meV_per_atom": 57, "magnetic_order": "none"}, "notes_on_the_results": {"notes": ["The free electrons' plasma energy is 5.17 eV (4.6 across c and 6.2 along c). The plasmon is given for light polarised along c, where the crystal conducts best. With the transitions between bands, the lowest plasmon lies at 10.89 eV, where that polarisation's ε₁ rises through zero and ε₂, with the free electrons' part, is 0.19.", "For light polarised along c, the ε₂ of the transitions between bands is already over 1 at 0.3 eV, the lowest energy that is looked at, so no onset is given. A clear window, in which it stays under 1 just above the plasmon, is looked for only where the plasmon lies under 5 eV.", "At 633 nm, by axis, ε is −12 + 20i across c and −26 + 14i along c. Depending on the polarisation, it reflects 67% across c and 84% along c, a contrast of 17 points.", "The absorption of a small sphere of it in water has no strong, clear peak between 0.5 and 5 eV, but rises to 123 μm² per μm³ by 5 eV. The sphere's plasmon needs ε₁ near −3.5 and a small ε₂.", "From 1.20 eV to 1.40 eV, ε₁ is negative for one polarisation and positive for another. But to count as hyperbolic it has to be larger in size than ε₂ in both, and no such range is 0.05 eV wide. Within that stretch it comes nearest at 1.28 eV, where ε is 3.0 + 32i across c and −54 + 55i along c.", "The remaining notes are on the crystal's structure and ground state.", "Another structure of this formula, one from Alexandria in space group Cmcm, lies 19 meV per atom below the crystal."]}, "run_times": {"this_property": ["r²SCAN single point with independent-particle optics (8 atoms, 324 k-points, 73 empty bands): 27 min on 4 vCPUs (AMD EPYC)."]}}